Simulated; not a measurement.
{"pair": "Rh–Rh", "atomic_numbers": [45, 45], "series": ["Short-range repulsion between Rh and another atom", "Short-range repulsion between two atoms of one element"], "about": "The energy of two neutral atoms as they're pushed together, over that of the separate atoms in the same method. It sets how an ion scatters and slows in plasma etching, sputtering and implantation. Each value is that of the lowest electronic state found with the nuclei at rest. A real collision can be too fast to stay in that state, and can eject electrons, and in a solid the neighbours change the last few eV.", "method": "All-electron calculations in PySCF, spin-unrestricted, with scalar relativity (spin-free X2C), Gaussian nuclei, density fitting and no spin–orbit coupling. The basis is Dyall's uncontracted all-electron triple-zeta one, to which we added even-tempered diffuse functions, and d and f functions in its gaps. It has no counterpoise correction. Of the functionals, r²SCAN is the main one, and only ωB97M-V has a term for dispersion.", "search": "At each distance r²SCAN searched the spins and the numbers of filled σ, π, δ and φ orbitals, in the like double-zeta basis, with real orbitals and the symmetry C2v. It moved one electron at a time, tried the neighbouring distances' configurations and orbitals, and tried opposite spins on the two atoms. The other methods ranked up to twelve of its configurations within 2 eV of its lowest, in that basis. Its own lowest few and each of theirs were then run in the triple-zeta basis, where each method gives its lowest. They all start from r²SCAN's orbitals, so they can miss a state that it puts higher or lacks, as where Hartree–Fock would part the two spins further, or slide into another of the same symmetry. No solution's stability was tested, so one may be a saddle point, and too high. For each free atom, up to eight within 2 eV were run in every method. A d-block atom was also run from every high-spin filling of its s and d orbitals, and of their hybrids. Under about 100 eV, Hartree–Fock then made a like search of its own for the pair, and gives the lower of its two results. MP2 and CCSD(T) weren't run on that search's states.", "correlated_methods": "CCSD(T) is unrestricted MP2 in the triple-zeta basis, plus the difference between CCSD(T) and MP2 in the double-zeta one, without its highest empty orbitals. For the pair it's the lowest over the configurations that are lowest in r²SCAN, ωB97M-V or MP2. A run with an amplitude over 0.6 has broken down, and isn't counted, for the pair or for an atom. CCSD(T) also needs the same Hartree–Fock determinant in both bases. So under 100 eV it isn't given where a jump in the difference between their MP2 correlation energies suggests otherwise, as at about 0.2% of points. MP2 and CCSD(T) correlate the outer 34 of the 90 electrons, and are given only at distances where a gap still lies between those and the rest. In MP2 tests of four heavy pairs that freeze shallow shells, that raised the repulsion by up to 4% at 20 to 110 eV, and by up to 16% at a few eV.", "formulas": "ZBL, Kr–C and Molière aren't calculations of this pair. They're the general screened Coulomb formulas that simulators of sputtering and implantation use, with the last two on Firsov's screening length, as in SDTrimSP's manual (Mutzke et al., report IPP 2019-02).", "numerical_checks": "A sample of 89 pairs was searched again, about twice as widely. Atoms with open d shells are the hardest to search, and there is one such atom in 39 of those pairs, and two in 14. Of the sample's 1845 distances, the second search was over 0.05 eV lower at 5 (at worst by 0.08 eV, for Mg–La at 2.2 Å, or 4% of its energy of 2.11 eV), and the first at 4 (at worst by 0.12 eV, for Br–Zr at 2 Å, or 7.1% of its energy of -1.67 eV). At 24 test geometries of 12 pairs, a much finer grid, exact integrals on the same density, and dropping fewer nearly dependent functions each moved r²SCAN's repulsion by at most 0.004 eV, and at most 0.7%.", "lab_check": "This sort of pair hasn't been checked against measurements, which we have only for pairs of noble gases. Pairs of noble gases missed our check against 26 curves of 14 pairs, which were fitted to the scattering of fast beams between 1954 and 1974, and mostly come from one review (Leonas, Sov. Phys. Usp. 15, 266 (1973)). At the middles of those curves, from 0.4 to 78 eV, r²SCAN's closest approach is off by a mean 5.4% (the mark was 5%, the signed mean is +3.7% and the worst 13%), CCSD(T)'s by 5.4% and the ZBL formula's by 9.7%. In its changes between pairs, of a mean 0.61 Å, r²SCAN is off by 21% (the mark was a third), with the right sign in 219 of the 222 over 0.1 Å.", "doubts": ["Some of these results are doubtful; see the notes after them."], "free_atoms_in_r²SCAN": {"Rh": {"spin": 3, "highest_filled_level_eV": -4.94, "spin_in_other_methods": {"LDA": 1, "MP2": 1}}}, "energies_eV": [{"distance_Å": 0.35, "r²SCAN": 8104.2, "LDA": 8079.6, "PBE0": 8099.8, "ωB97M-V": 8104.5, "Hartree–Fock": 8124.4, "ZBL": 8091.0, "Kr–C": 7623.3, "Molière": 8516.7}, {"distance_Å": 0.4, "r²SCAN": 5554.8, "LDA": 5535.1, "PBE0": 5550.5, "ωB97M-V": 5553.9, "Hartree–Fock": 5566.3, "MP2": 5561.0, "CCSD(T)": 5562.0, "ZBL": 5598.5, "Kr–C": 5250.5, "Molière": 6131.0}, {"distance_Å": 0.45, "r²SCAN": 3945.7, "LDA": 3929.1, "PBE0": 3942.6, "ωB97M-V": 3945.2, "Hartree–Fock": 3956.9, "MP2": 3950.5, "CCSD(T)": 3951.0, "ZBL": 3982.5, "Kr–C": 3711.7, "Molière": 4510.2}, {"distance_Å": 0.5, "r²SCAN": 2900.2, "LDA": 2887.7, "PBE0": 2898.5, "ωB97M-V": 2900.7, "Hartree–Fock": 2908.2, "MP2": 2903.4, "CCSD(T)": 2904.5, "ZBL": 2897.3, "Kr–C": 2681.3, "Molière": 3371.2}, {"distance_Å": 0.6, "r²SCAN": 1653.6, "LDA": 1643.9, "PBE0": 1652.4, "ωB97M-V": 1654.2, "Hartree–Fock": 1661.4, "MP2": 1656.0, "CCSD(T)": 1657.3, "ZBL": 1615.9, "Kr–C": 1473.6, "Molière": 1948.0}, {"distance_Å": 0.7, "r²SCAN": 959.4, "LDA": 951.4, "PBE0": 958.1, "ωB97M-V": 959.7, "Hartree–Fock": 965.8, "MP2": 960.8, "CCSD(T)": 961.8, "ZBL": 949.9, "Kr–C": 853.9, "Molière": 1161.3}, {"distance_Å": 0.8, "r²SCAN": 550.0, "LDA": 544.2, "PBE0": 549.1, "ωB97M-V": 550.3, "Hartree–Fock": 554.7, "MP2": 550.0, "CCSD(T)": 551.3, "ZBL": 580.7, "Kr–C": 514.4, "Molière": 707.5}, {"distance_Å": 0.9, "r²SCAN": 321.2, "LDA": 316.8, "PBE0": 320.6, "ωB97M-V": 321.4, "Hartree–Fock": 324.8, "MP2": 320.6, "CCSD(T)": 321.8, "ZBL": 366.0, "Kr–C": 318.7, "Molière": 438.0}, {"distance_Å": 1.0, "r²SCAN": 192.0, "LDA": 188.4, "PBE0": 191.7, "ωB97M-V": 192.2, "Hartree–Fock": 195.2, "MP2": 190.9, "CCSD(T)": 192.2, "ZBL": 236.7, "Kr–C": 201.7, "Molière": 274.6}, {"distance_Å": 1.1, "r²SCAN": 116.5, "LDA": 113.1, "PBE0": 116.2, "ωB97M-V": 116.5, "Hartree–Fock": 119.9, "MP2": 114.7, "CCSD(T)": 116.3, "ZBL": 156.5, "Kr–C": 129.7, "Molière": 173.9}, {"distance_Å": 1.2, "r²SCAN": 71.05, "LDA": 67.7, "PBE0": 70.91, "ωB97M-V": 71.07, "Hartree–Fock": 75.19, "MP2": 68.81, "CCSD(T)": 70.53, "ZBL": 105.5, "Kr–C": 84.44, "Molière": 111.0}, {"distance_Å": 1.3, "r²SCAN": 43.14, "LDA": 39.81, "PBE0": 43.27, "ωB97M-V": 43.3, "Hartree–Fock": 48.35, "MP2": 40.51, "CCSD(T)": 42.56, "ZBL": 72.48, "Kr–C": 55.49, "Molière": 71.39}, {"distance_Å": 1.4, "r²SCAN": 25.35, "LDA": 22.23, "PBE0": 25.62, "ωB97M-V": 25.77, "Hartree–Fock": 31.05, "MP2": 22.88, "CCSD(T)": 25.21, "ZBL": 50.59, "Kr–C": 36.74, "Molière": 46.18}, {"distance_Å": 1.5, "r²SCAN": 14.17, "LDA": 11.09, "PBE0": 14.48, "ωB97M-V": 14.76, "Hartree–Fock": 20.28, "MP2": 11.62, "CCSD(T)": 14.11, "ZBL": 35.85, "Kr–C": 24.48, "Molière": 30.02}, {"distance_Å": 1.6, "r²SCAN": 7.071, "LDA": 4.097, "PBE0": 7.457, "ωB97M-V": 7.679, "Hartree–Fock": 13.43, "MP2": 4.322, "CCSD(T)": 6.989, "ZBL": 25.75, "Kr–C": 16.39, "Molière": 19.61}, {"distance_Å": 1.8, "r²SCAN": 0.316, "LDA": -2.481, "PBE0": 0.829, "ωB97M-V": 1.015, "Hartree–Fock": 6.911, "MP2": -2.753, "CCSD(T)": 0.203, "ZBL": 13.77, "Kr–C": 7.446, "Molière": 8.457}, {"distance_Å": 2.0, "r²SCAN": -1.97, "LDA": -4.3, "PBE0": -1.115, "ωB97M-V": -0.877, "Hartree–Fock": 3.479, "MP2": -4.927, "CCSD(T)": -1.768, "ZBL": 7.655, "Kr–C": 3.427, "Molière": 3.694}, {"distance_Å": 2.2, "r²SCAN": -2.475, "LDA": -4.704, "PBE0": -1.697, "ωB97M-V": -1.59, "Hartree–Fock": 1.264, "MP2": -5.475, "CCSD(T)": -2.254, "ZBL": 4.388, "Kr–C": 1.594, "Molière": 1.629}], "closest_approach": {"about": "The turning point of a head-on collision with that energy in the centre-of-mass frame, by interpolating each method's energies.", "values": [{"energy_eV": 1, "distance_Å": {"r²SCAN": 1.766, "LDA": 1.668, "PBE0": 1.79, "ωB97M-V": 1.801, "MP2": 1.669, "CCSD(T)": 1.758, "ZBL": 2.771, "Kr–C": 2.323, "Molière": 2.32}, "formulas'_errors_in_%_of_r²SCAN's_distance": {"ZBL": 56.9, "Kr–C": 31.6, "Molière": 31.4}, "of_the_methods_but_Hartree–Fock": {"spread_in_%_of_r²SCAN's_distance": 7.5, "against_ZBL": "all stop the atoms closer together"}}, {"energy_eV": 3, "distance_Å": {"r²SCAN": 1.694, "LDA": 1.622, "PBE0": 1.705, "ωB97M-V": 1.711, "Hartree–Fock": 2.035, "MP2": 1.625, "CCSD(T)": 1.688, "ZBL": 2.342, "Kr–C": 2.035, "Molière": 2.051}, "formulas'_errors_in_%_of_r²SCAN's_distance": {"ZBL": 38.3, "Kr–C": 20.1, "Molière": 21.1}, "of_the_methods_but_Hartree–Fock": {"spread_in_%_of_r²SCAN's_distance": 5.3, "against_ZBL": "all stop the atoms closer together"}}, {"energy_eV": 10, "distance_Å": {"r²SCAN": 1.552, "LDA": 1.513, "PBE0": 1.558, "ωB97M-V": 1.561, "Hartree–Fock": 1.686, "MP2": 1.519, "CCSD(T)": 1.552, "ZBL": 1.907, "Kr–C": 1.725, "Molière": 1.76}, "formulas'_errors_in_%_of_r²SCAN's_distance": {"ZBL": 22.9, "Kr–C": 11.1, "Molière": 13.4}, "of_the_methods_but_Hartree–Fock": {"spread_in_%_of_r²SCAN's_distance": 3.1, "against_ZBL": "all stop the atoms closer together"}}, {"energy_eV": 30, "distance_Å": {"r²SCAN": 1.369, "LDA": 1.35, "PBE0": 1.371, "ωB97M-V": 1.371, "Hartree–Fock": 1.408, "MP2": 1.354, "CCSD(T)": 1.368, "ZBL": 1.553, "Kr–C": 1.45, "Molière": 1.5}, "formulas'_errors_in_%_of_r²SCAN's_distance": {"ZBL": 13.5, "Kr–C": 5.9, "Molière": 9.6}, "of_the_methods_but_Hartree–Fock": {"spread_in_%_of_r²SCAN's_distance": 1.5, "against_ZBL": "all stop the atoms closer together"}}, {"energy_eV": 100, "distance_Å": {"r²SCAN": 1.131, "LDA": 1.124, "PBE0": 1.13, "ωB97M-V": 1.131, "Hartree–Fock": 1.138, "MP2": 1.127, "CCSD(T)": 1.13, "ZBL": 1.214, "Kr–C": 1.16, "Molière": 1.224}, "formulas'_errors_in_%_of_r²SCAN's_distance": {"ZBL": 7.4, "Kr–C": 2.6, "Molière": 8.2}, "of_the_methods_but_Hartree–Fock": {"spread_in_%_of_r²SCAN's_distance": 0.6, "against_ZBL": "all stop the atoms closer together"}}, {"energy_eV": 300, "distance_Å": {"r²SCAN": 0.913, "LDA": 0.91, "PBE0": 0.913, "ωB97M-V": 0.913, "Hartree–Fock": 0.915, "MP2": 0.913, "CCSD(T)": 0.913, "ZBL": 0.945, "Kr–C": 0.913, "Molière": 0.981}, "formulas'_errors_in_%_of_r²SCAN's_distance": {"ZBL": 3.5, "Kr–C": 0.0, "Molière": 7.4}, "of_the_methods_but_Hartree–Fock": {"spread_in_%_of_r²SCAN's_distance": 0.3, "against_ZBL": "all stop the atoms closer together"}}, {"energy_eV": 1000, "distance_Å": {"r²SCAN": 0.692, "LDA": 0.691, "PBE0": 0.692, "ωB97M-V": 0.692, "Hartree–Fock": 0.694, "MP2": 0.693, "CCSD(T)": 0.693, "ZBL": 0.69, "Kr–C": 0.67, "Molière": 0.73}, "formulas'_errors_in_%_of_r²SCAN's_distance": {"ZBL": -0.4, "Kr–C": -3.2, "Molière": 5.4}, "of_the_methods_but_Hartree–Fock": {"spread_in_%_of_r²SCAN's_distance": 0.3, "against_ZBL": "all stop the atoms farther apart"}}, {"energy_eV": 3000, "distance_Å": {"r²SCAN": 0.4944, "LDA": 0.4936, "PBE0": 0.4943, "ωB97M-V": 0.4944, "Hartree–Fock": 0.4948, "MP2": 0.4945, "CCSD(T)": 0.4946, "ZBL": 0.4944, "Kr–C": 0.4824, "Molière": 0.521}, "formulas'_errors_in_%_of_r²SCAN's_distance": {"ZBL": 0.0, "Kr–C": -2.4, "Molière": 5.3}, "of_the_methods_but_Hartree–Fock": {"spread_in_%_of_r²SCAN's_distance": 0.2, "against_ZBL": "they disagree on the sign"}}]}, "momentum_transfer_cross_section": {"about": "The classical scattering integral of 1 − cos θ over the impact area, at that energy in the centre-of-mass frame, by our own quadrature. A calculated curve counts only where it's positive, so the pair's attraction is left out. The nuclear stopping is the energy that the moving atom loses to one at rest, integrated over the impact area, and so is that area times half its loss in a head-on collision. It's for the elements' mean masses, and leaves out electronic stopping.", "values": [{"energy_eV": 100, "area_Å²": {"r²SCAN": 4.57, "LDA": 4.51, "PBE0": 4.56, "ωB97M-V": 4.56, "MP2": 4.53, "CCSD(T)": 4.56, "ZBL": 5.36, "Kr–C": 4.84, "Molière": 5.31}, "formulas'_errors_in_%_of_r²SCAN's_area": {"ZBL": 17.4, "Kr–C": 6.0, "Molière": 16.3}, "nuclear_stopping": {"Rh on Rh": {"energy_in_the_laboratory_eV": 200, "eV_Å²": {"r²SCAN": 457.0, "ZBL": 536.0}}}}, {"energy_eV": 300, "area_Å²": {"r²SCAN": 3.04, "LDA": 3.02, "PBE0": 3.04, "ωB97M-V": 3.04, "MP2": 3.04, "CCSD(T)": 3.04, "ZBL": 3.32, "Kr–C": 3.09, "Molière": 3.51}, "formulas'_errors_in_%_of_r²SCAN's_area": {"ZBL": 9.1, "Kr–C": 1.5, "Molière": 15.5}, "nuclear_stopping": {"Rh on Rh": {"energy_in_the_laboratory_eV": 600, "eV_Å²": {"r²SCAN": 912.0, "ZBL": 995.0}}}}, {"energy_eV": 1000, "area_Å²": {"r²SCAN": 1.8, "LDA": 1.8, "PBE0": 1.8, "ωB97M-V": 1.8, "MP2": 1.81, "CCSD(T)": 1.81, "ZBL": 1.83, "Kr–C": 1.73, "Molière": 2.03}, "formulas'_errors_in_%_of_r²SCAN's_area": {"ZBL": 1.5, "Kr–C": -4.3, "Molière": 12.7}, "nuclear_stopping": {"Rh on Rh": {"energy_in_the_laboratory_eV": 2000, "eV_Å²": {"r²SCAN": 1800.0, "ZBL": 1830.0}}}}, {"energy_eV": 3000, "area_Å²": {"r²SCAN": 0.992, "LDA": 0.99, "PBE0": 0.992, "ωB97M-V": 0.993, "MP2": 0.994, "CCSD(T)": 0.994, "ZBL": 0.978, "Kr–C": 0.929, "Molière": 1.1}, "formulas'_errors_in_%_of_r²SCAN's_area": {"ZBL": -1.4, "Kr–C": -6.4, "Molière": 10.7}, "nuclear_stopping": {"Rh on Rh": {"energy_in_the_laboratory_eV": 6000, "eV_Å²": {"r²SCAN": 2980.0, "ZBL": 2940.0}}}}]}, "electronic_states": {"about": "In r²SCAN. The screening is the energy as a share of the bare nuclei's repulsion. The spin is the excess of electrons with one spin over those with the other, or 2S. Where S² is well over S(S + 1), the determinant mixes several spin states, and its spin needn't be the true ground state's. Other methods' spins are given where their lowest configuration's differs. A dipole is positive if the second atom's end is. The next configuration's energy is over the lowest's, and is given only where one that was run lies within 1 eV. It has to differ in its numbers of σ, π, δ or φ electrons, or of doubly filled orbitals.", "values": [{"distance_Å": 0.35, "screening": 0.0973, "electrons": "35 σ, 38 π, 13 δ, 4 φ", "spin": 4, "S²": 6.0, "highest_filled_level_eV": -4.45, "next_configuration_eV": 0.38, "starts_tried": 26}, {"distance_Å": 0.4, "screening": 0.0762, "electrons": "36 σ, 38 π, 12 δ, 4 φ", "spin": 2, "S²": 2.02, "highest_filled_level_eV": -4.88, "starts_tried": 23}, {"distance_Å": 0.45, "screening": 0.0609, "electrons": "36 σ, 38 π, 12 δ, 4 φ", "spin": 2, "S²": 2.02, "highest_filled_level_eV": -4.74, "spin_in_other_methods": {"Hartree–Fock": 4}, "next_configuration_eV": 0.78, "starts_tried": 30}, {"distance_Å": 0.5, "screening": 0.0497, "electrons": "36 σ, 38 π, 16 δ", "spin": 4, "S²": 6.02, "highest_filled_level_eV": -4.61, "spin_in_other_methods": {"Hartree–Fock": 8}, "next_configuration_eV": 0.55, "starts_tried": 30}, {"distance_Å": 0.6, "screening": 0.034, "electrons": "36 σ, 38 π, 16 δ", "spin": 2, "S²": 2.67, "highest_filled_level_eV": -4.78, "spin_in_other_methods": {"Hartree–Fock": 4}, "next_configuration_eV": 0.15, "starts_tried": 31}, {"distance_Å": 0.7, "screening": 0.023, "electrons": "36 σ, 38 π, 16 δ", "spin": 2, "S²": 2.14, "highest_filled_level_eV": -4.14, "spin_in_other_methods": {"Hartree–Fock": 4}, "next_configuration_eV": 0.72, "starts_tried": 20}, {"distance_Å": 0.8, "screening": 0.0151, "electrons": "36 σ, 38 π, 16 δ", "spin": 2, "S²": 2.03, "highest_filled_level_eV": -4.22, "next_configuration_eV": 0.51, "starts_tried": 18}, {"distance_Å": 0.9, "screening": 0.00991, "electrons": "36 σ, 38 π, 16 δ", "spin": 2, "S²": 2.03, "highest_filled_level_eV": -4.36, "spin_in_other_methods": {"Hartree–Fock": 4}, "next_configuration_eV": 0.33, "starts_tried": 26}, {"distance_Å": 1.0, "screening": 0.00659, "electrons": "36 σ, 38 π, 16 δ", "spin": 2, "S²": 2.02, "highest_filled_level_eV": -4.31, "spin_in_other_methods": {"Hartree–Fock": 4}, "next_configuration_eV": 0.08, "starts_tried": 17}, {"distance_Å": 1.1, "screening": 0.00439, "electrons": "37 σ, 37 π, 16 δ", "spin": 2, "S²": 2.01, "highest_filled_level_eV": -4.37, "spin_in_other_methods": {"Hartree–Fock": 4}, "next_configuration_eV": 0.23, "starts_tried": 16}, {"distance_Å": 1.2, "screening": 0.00292, "electrons": "37 σ, 37 π, 16 δ", "spin": 2, "S²": 2.01, "highest_filled_level_eV": -4.14, "spin_in_other_methods": {"LDA": 0, "ωB97M-V": 0, "CCSD(T)": 0}, "next_configuration_eV": 0.14, "starts_tried": 30}, {"distance_Å": 1.3, "screening": 0.00192, "electrons": "37 σ, 37 π, 16 δ", "spin": 2, "S²": 2.01, "highest_filled_level_eV": -3.46, "spin_in_other_methods": {"LDA": 0, "ωB97M-V": 0, "MP2": 0, "CCSD(T)": 0}, "next_configuration_eV": 0.17, "starts_tried": 32}, {"distance_Å": 1.4, "screening": 0.00122, "electrons": "37 σ, 37 π, 16 δ", "spin": 2, "S²": 2.01, "highest_filled_level_eV": -4.11, "next_configuration_eV": 0.35, "starts_tried": 34}, {"distance_Å": 1.5, "screening": 0.000729, "electrons": "36 σ, 38 π, 16 δ", "spin": 2, "S²": 2.01, "highest_filled_level_eV": -3.52, "next_configuration_eV": 0.27, "starts_tried": 39}, {"distance_Å": 1.6, "screening": 0.000388, "electrons": "36 σ, 38 π, 16 δ", "spin": 2, "S²": 2.01, "highest_filled_level_eV": -4.0, "next_configuration_eV": 0.65, "starts_tried": 42}, {"distance_Å": 1.8, "screening": 1.95e-05, "electrons": "36 σ, 38 π, 16 δ", "spin": 2, "S²": 2.01, "highest_filled_level_eV": -4.72, "next_configuration_eV": 0.39, "starts_tried": 47}, {"distance_Å": 2.0, "screening": -0.000135, "electrons": "37 σ, 38 π, 15 δ", "spin": 4, "S²": 6.03, "highest_filled_level_eV": -4.98, "spin_in_other_methods": {"Hartree–Fock": 0, "MP2": 2}, "next_configuration_eV": 0.26, "starts_tried": 39}, {"distance_Å": 2.2, "screening": -0.000187, "electrons": "37 σ, 38 π, 15 δ", "spin": 4, "S²": 6.04, "highest_filled_level_eV": -4.9, "spin_in_other_methods": {"Hartree–Fock": 0}, "next_configuration_eV": 0.41, "starts_tried": 51}]}, "convergence_with_the_basis": [{"distance_Å": 0.5, "r²SCAN_eV": {"double_zeta": 2925.7, "triple_zeta": 2900.2, "quadruple_zeta": 2891.2}, "triple_over_quadruple_in_%": 0.3}, {"distance_Å": 0.9, "r²SCAN_eV": {"double_zeta": 326.1, "triple_zeta": 321.2, "quadruple_zeta": 319.0}, "triple_over_quadruple_in_%": 0.7}, {"distance_Å": 1.4, "r²SCAN_eV": {"double_zeta": 26.35, "triple_zeta": 25.35, "quadruple_zeta": 25.25}, "triple_over_quadruple_in_%": 0.4}, {"distance_Å": 1.6, "r²SCAN_eV": {"double_zeta": 7.506, "triple_zeta": 7.071, "quadruple_zeta": 7.055}, "triple_over_quadruple_in_%": 0.2}], "against_VASP": {"about": "How close VASP's PAW files can come. These are other runs than those above: r²SCAN without spin and with Fermi smearing of 0.3 eV, for the pair and its atoms, so that both codes treat spin and occupations alike. The values are free energies. VASP had its PBE-made files, a cubic box of 11 Å and the stated cutoff. Its error is against PySCF with all electrons, and includes those of its frozen cores, its overlapping spheres, its cutoff and its box, and that of PySCF's basis. The box's reached 3.5% in tests with Cs, at 3 eV. VASP's error is given as a percentage only where the all-electron repulsion is over 3 eV. A null is a run that didn't converge or finish, as VASP's may not where its spheres overlap far.", "values": [{"distance_Å": 1.0, "all_electrons_eV": 191.2, "VASP_eV": {"Rh at 400 eV": 36.19, "Rh_pv at 400 eV": 186.5, "Rh_sv_GW at 900 eV": 226.5}, "error_in_%": {"Rh at 400 eV": -81.1, "Rh_pv at 400 eV": -2.5, "Rh_sv_GW at 900 eV": 18.4}}, {"distance_Å": 1.1, "all_electrons_eV": 115.6, "VASP_eV": {"Rh at 400 eV": 18.73, "Rh_pv at 400 eV": 111.2, "Rh_sv_GW at 900 eV": 131.1}, "error_in_%": {"Rh at 400 eV": -83.8, "Rh_pv at 400 eV": -3.8, "Rh_sv_GW at 900 eV": 13.4}}, {"distance_Å": 1.2, "all_electrons_eV": 70.15, "VASP_eV": {"Rh at 400 eV": 10.74, "Rh_pv at 400 eV": 66.07, "Rh_sv_GW at 900 eV": 77.05}, "error_in_%": {"Rh at 400 eV": -84.7, "Rh_pv at 400 eV": -5.8, "Rh_sv_GW at 900 eV": 9.8}}, {"distance_Å": 1.3, "all_electrons_eV": 42.16, "VASP_eV": {"Rh at 400 eV": 6.951, "Rh_pv at 400 eV": 39.21, "Rh_sv_GW at 900 eV": 45.44}, "error_in_%": {"Rh at 400 eV": -83.5, "Rh_pv at 400 eV": -7.0, "Rh_sv_GW at 900 eV": 7.8}}, {"distance_Å": 1.4, "all_electrons_eV": 24.52, "VASP_eV": {"Rh at 400 eV": 4.613, "Rh_pv at 400 eV": 23.15, "Rh_sv_GW at 900 eV": 26.02}, "error_in_%": {"Rh at 400 eV": -81.2, "Rh_pv at 400 eV": -5.6, "Rh_sv_GW at 900 eV": 6.1}}, {"distance_Å": 1.5, "all_electrons_eV": 13.41, "VASP_eV": {"Rh at 400 eV": 2.849, "Rh_pv at 400 eV": 13.34, "Rh_sv_GW at 900 eV": 14.02}, "error_in_%": {"Rh at 400 eV": -78.8, "Rh_pv at 400 eV": -0.5, "Rh_sv_GW at 900 eV": 4.5}}, {"distance_Å": 1.6, "all_electrons_eV": 6.487, "VASP_eV": {"Rh at 400 eV": 1.333, "Rh_pv at 400 eV": 7.083, "Rh_sv_GW at 900 eV": 6.715}, "error_in_%": {"Rh at 400 eV": -79.5, "Rh_pv at 400 eV": 9.2, "Rh_sv_GW at 900 eV": 3.5}}, {"distance_Å": 1.8, "all_electrons_eV": -0.269, "VASP_eV": {"Rh at 400 eV": -1.314, "Rh_pv at 400 eV": 0.21, "Rh_sv_GW at 900 eV": -0.217}}, {"distance_Å": 2.0, "all_electrons_eV": -2.479, "VASP_eV": {"Rh at 400 eV": -2.756, "Rh_pv at 400 eV": -2.36, "Rh_sv_GW at 900 eV": -2.46}}, {"distance_Å": 2.2, "all_electrons_eV": -2.94, "VASP_eV": {"Rh at 400 eV": -3.054, "Rh_pv at 400 eV": -2.926, "Rh_sv_GW at 900 eV": -2.929}}, {"distance_Å": 2.4, "all_electrons_eV": -2.751, "VASP_eV": {"Rh at 400 eV": -2.821, "Rh_pv at 400 eV": -2.755, "Rh_sv_GW at 900 eV": -2.741}}]}, "notes_on_the_results": {"doubts": ["At 0.7 Å a coupled-cluster amplitude is over 0.25, so one determinant describes the pair poorly, and MP2 and CCSD(T) are less sure there.", "At 1.5, 1.6, 1.8, 2, 2.2 Å MP2 is over 1.5 eV and over 10% from CCSD(T), so its second order isn't enough there."]}, "run_times": ["a free atom's levels in PySCF, in r²SCAN and then Hartree–Fock, to choose its frozen core (1 atoms): 23 s on 16 vCPUs (AMD EPYC).", "all-electron runs of a free atom in PySCF: a search of its configurations in r²SCAN, and then LDA, PBE0, ωB97M-V, Hartree–Fock, MP2 and CCSD(T) (1 atoms): 159 s on 16 vCPUs (Intel Xeon).", "all-electron runs of the pair at each distance in PySCF: a search of its configurations in r²SCAN, and then LDA, PBE0, ωB97M-V, Hartree–Fock, MP2 and CCSD(T) (2 atoms): 20,776 s on 32 vCPUs (Intel Xeon).", "a search of the pair's configurations, in all-electron Hartree–Fock in PySCF (2 atoms): 5,528 s on 16 vCPUs (AMD EPYC).", "all-electron runs of a free atom in PySCF, from each high-spin filling of its s and d orbitals: r²SCAN, LDA, PBE0, ωB97M-V, Hartree–Fock, MP2 and CCSD(T) (1 atoms): 159 s on 16 vCPUs (AMD EPYC).", "all-electron r²SCAN single points without spin in PySCF, of the pair and its atoms (2 atoms): 227 s on 16 vCPUs (Intel Xeon)."]}